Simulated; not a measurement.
{"formula": "NaGdSe2", "space_group": "R-3m", "property": "magnetic ordering temperature, exchange couplings and magnons", "method": {"name": "r²SCAN+rVV10 fit to collinear orders' energies, with a classical Monte Carlo", "program": "The DFT code and UppASD 6.0.2", "known_error": "Our tests had too few crystals with such spins to give its error."}, "notes": ["These values belong to the calculated collinear order, which may well not be the real one, and another order would have others.", "The couplings are from the energies of collinear orders, with the relaxed crystal held. 16 runs were made, in cells of up to 16 atoms. The k-meshes have 24 to 64 points.", "The model leaves out anisotropy, which can hold a collinear order against a small gain.", "The Curie–Weiss temperature is much rougher than an ordering temperature, and can have the wrong sign where couplings compete.", "A coupling's neighbours are the number of such pairs that an atom of its first site has, on average.", "With the same couplings, quantum spins S would have mean-field and Curie–Weiss temperatures (S + 1)/S times as large as these classical ones.", "The model leaves out the spins' dipolar energy, which matters where they order at a few kelvin.", "The remaining notes are on the crystal's structure and ground state.", "The gap in r²SCAN+rVV10 is typically 20 to 30% too narrow, by our tests.", "r²SCAN+rVV10 can choose the wrong magnetic order, or give one to a crystal that really has none."], "caution": "Some of these results are doubtful; see the notes after them.", "values": {"neel_temperature_K": null, "mean_field_temperature_K": null, "curie_weiss_temperature_K": -10, "model_keeps_the_order": false, "magnon_bandwidth_meV": null, "mean_spins_with_what_they_induce_μB": {"Gd": 7.0}, "chief_couplings": [{"pair": "Gd–Gd", "distance_Å": 4.15, "neighbours": 6, "spins": "67% opposed", "J_meV": -0.37}, {"pair": "Gd–Gd", "distance_Å": 7.27, "neighbours": 6, "spins": "67% opposed", "J_meV": -0.02}, {"pair": "Gd–Gd", "distance_Å": 8.31, "neighbours": 6, "spins": "parallel", "J_meV": -0.04}]}, "structure": {"cell": {"a": 4.155, "c": 20.582}, "sites": [["Na", "3a", 0, 0, 0], ["Gd", "3b", 0, 0, 0.5], ["Se", "6c", 0, 0, 0.2451]], "relaxed_in": "r²SCAN+rVV10", "starting_structure": "a calculated one from the Materials Project"}, "ground_state": {"method": "r²SCAN+rVV10", "program": "dft", "energy_above_hull_meV_per_atom": 0, "magnetic_order": "antiferromagnetic"}, "notes_on_the_results": {"notes": ["They are fitted to E = −Σ J e·e over pairs of unit vectors, so a positive J favours parallel spins. There are 5 couplings, out to 8.4 Å, which take in those of longer bonds. Of the couplings, 2 are too small to tell from none, and taken as none. The fit misses the energies by 0.03 meV per spin, where those energies span 1.8 meV per spin. So large a misfit could hide weak couplings that matter, so the results are rough. One of the orders lies 0.20 meV per spin below the calculated order.", "All of one atom's couplings add up to: Gd +0.51 meV. In such a sum each counts as positive where it favours this order. In the model, parallel spins lie 1.6 meV per spin above this order, with the structure held.", "Cooled in UppASD, the model ends in a spiral or canted state, 0.37 meV per spin below this order. That gain is 58.9% of the cooled state's energy. In that state the Gd–Gd pairs at 4.15 Å that are parallel in this order have a mean cosine of −0.50, and the Gd–Gd pairs at 4.15 Å that are opposed in this order have a mean cosine of −0.50.", "In a classical Monte Carlo (UppASD) the cooled state orders at 1.8 K, against 4.8 K in mean field. Since that state isn't the collinear order that was calculated, neither of its temperatures is given as a value. In one direction its order has next to no stiffness, since its layers or chains are hardly coupled or since couplings cancel, and a lone layer or chain of such spins never quite orders. So the Monte Carlo's figure is only an estimate: the temperature at which the order spreads across the finite sample that was simulated, or across one of its layers. Whether and where the real crystal orders would depend on its anisotropy and on quantum fluctuations, which are left out."]}, "run_times": {"this_property": ["r²SCAN+rVV10 single point, 14 runs (spin-polarised): from 11 s (8 atoms, 64 k-points) to 33 s (16 atoms, 24 k-points) on 4 vCPUs (AMD EPYC), summing to 4.9 min.", "r²SCAN+rVV10 single point, 2 runs (16 atoms, 30 k-points, spin-polarised): 9 to 10 s each on 16 vCPUs (AMD EPYC).", "UppASD, classical Heisenberg Monte Carlo temperature scan with the model's ground state (2 spins and 18 couplings per cell, supercells of some thousands of spins): 56 s on 16 vCPUs (Intel Xeon).", "Together these used 39 vCPU-minutes."]}}